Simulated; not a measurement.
{"formula": "NiFeNbO4F2", "space_group": "Pm", "property": "a calculation that gave no result", "of": {"calculation": "a switching path"}, "method": {"name": "a switching path, for the crystal as relaxed in r²SCAN+U (U = 2.4 eV on Ni and 2.5 eV on Fe)", "program": "The DFT code for the ground state"}, "notes": ["The remaining notes are on the crystal's structure and ground state.", "In our tests on oxides, the gap in r²SCAN with a U missed measured ones by 0.5 eV on average, and was about as often too wide as too narrow.", "r²SCAN+U can choose the wrong magnetic order, or give one to a crystal that really has none."], "structure": {"cell": {"a": 4.686, "b": 3.07, "c": 14.023, "beta": 90.35}, "sites": [["Ni", "1a", 0, 0, 0], ["Ni", "1b", 0.4931, 0.5, 0.8321], ["Fe", "1a", 0.9708, 0, 0.6538], ["Fe", "1a", 0.9786, 0, 0.3204], ["Nb", "1b", 0.4832, 0.5, 0.1567], ["Nb", "1b", 0.4764, 0.5, 0.4912], ["O", "1a", 0.3005, 0, 0.2295], ["O", "1a", 0.2993, 0, 0.5651], ["O", "1a", 0.69, 0, 0.1017], ["O", "1a", 0.6852, 0, 0.4361], ["O", "1b", 0.1903, 0.5, 0.3996], ["O", "1b", 0.2021, 0.5, 0.0633], ["O", "1b", 0.7922, 0.5, 0.2669], ["O", "1b", 0.7918, 0.5, 0.6], ["F", "1a", 0.2948, 0, 0.8932], ["F", "1a", 0.6967, 0, 0.7649], ["F", "1b", 0.1833, 0.5, 0.7299], ["F", "1b", 0.7973, 0.5, 0.9303]], "relaxed_in": "r²SCAN+U (U = 2.4 eV on Ni and 2.5 eV on Fe)", "starting_structure": "a calculated one from the Materials Project"}, "ground_state": {"method": "r²SCAN+U", "program": "dft", "energy_above_hull_meV_per_atom": 33, "magnetic_order": "antiferromagnetic"}, "notes_on_the_results": {"notes": ["The polarisation would be the change from a reference, a non-polar structure halfway to the reversed crystal, and each one that DFT was given couldn't be relaxed, or changed too far as it relaxed. The search found only far references, which take a large shear, or a shift of over 1.2 Å for some atom or 0.56 Å as a root mean square. A real crystal may well not switch by so long a route. Of two far references that were found, DFT was given only the one that a learned potential, PET-OMat, chose after relaxing each itself. No value here is the potential's."]}, "run_times": {"this_calculation": ["The learned potential PET-OMat, screening of polarisation-switching paths (36 atoms, 2 paths): 32 s on 4 vCPUs (AMD EPYC).", "r²SCAN+U relaxation, with its SCF unconverged (36 atoms, 24 k-points, spin-polarised): 3.2 min on 16 vCPUs (Intel Xeon).", "r²SCAN+U relaxation, unconverged (36 atoms, 24 k-points, spin-polarised, 30 steps): 3.1 h on 16 vCPUs (Intel Xeon).", "r²SCAN+U relaxation, 2 runs (36 atoms, spin-polarised): 26 s (24 k-points, 2 steps) and 3.4 min (32 k-points, 11 steps) on 16 vCPUs (Intel Xeon).", "r²SCAN+U single point (36 atoms, 96 k-points, spin-polarised): 1.8 min on 16 vCPUs (Intel Xeon).", "Together these used 51 vCPU-hours."]}}